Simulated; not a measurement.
{"formula": "Ni6AlB3", "space_group": "Cmc2_1", "property": "optical response and colour of a metal", "method": {"name": "r²SCAN", "program": "dft", "known_error": "In our tests on 21 metals, its reflectance near 633 nm missed the measured one by 4 percentage points in the median, but by 19 to 28 in copper, TiN and AuAl₂, and in an earlier test by 38 in VN."}, "notes": ["The spectrum is that of independent particles, without local fields or spin–orbit coupling. The free electrons' damping isn't calculated, but taken as 0.1 eV. The transitions between bands are smeared by 0.1 eV, and their lifetimes, which would smooth peaks and dips, are left out.", "A reflectance is a flat surface's at normal incidence, and the colour is that of its mirror reflection in daylight. They and ε are means over polarisations. The film is free-standing and has that mean ε, and the sunlight is AM1.5G. The sphere is far smaller than the wavelength, and a value for a range is a mean over photon energy.", "The lowest plasmon is taken as the first energy at which ε₁ rises through zero with an ε₂ under 2, or under 5 if that zero is sharp. The strongest peak of energy loss can lie far higher. Over 8 eV ε₁ often grazes zero, so the plasmon can be many eV wide, and another zero could have counted. Its energy hasn't been tested against measurement."], "structure": {"cell": {"a": 7.816, "b": 9.356, "c": 5.213}, "sites": [["Ni", "4a", 0, 0.0182, 0], ["Ni", "4a", 0, 0.2293, 0.3151], ["Ni", "8b", 0.1671, 0.4602, 0.425], ["Ni", "8b", 0.2371, 0.2959, 0.058], ["Al", "4a", 0, 0.3047, 0.7505], ["B", "4a", 0, 0.4125, 0.1318], ["B", "8b", 0.1894, 0.1023, 0.233]], "relaxed_in": "r²SCAN", "starting_structure": "a calculated one from the Alexandria database"}, "values": {"unscreened_plasma_energy_of_free_electrons_eV": 2.7, "polarisation_of_plasmon_and_onset": "none, as they are those of the mean ε", "lowest_plasmon_eV": 20.84, "interband_onset_eV": null, "reflectance_percent": {"450 nm": 41, "550 nm": 49, "633 nm": 53, "650 nm": 53}, "permittivity_at_633_nm": {"ε1": -0.91, "ε2": 18}, "interband_ε2": {"0.5 eV": 77, "0.75 eV": 40, "1 eV": 29, "1.25 eV": 28, "1.5 eV": 25, "2 eV": 18, "3 eV": 11, "5 eV": 9.5}, "plasmonic_quality_−ε1/ε2_at_633_nm": 0.05, "colour_CIELAB": {"L*": 76, "a*": 0, "b*": 8, "C*": 8}, "sunlight_absorbed_by_an_opaque_piece_percent": 45, "daylight_through_a_10_nm_film_percent": 29, "width_of_hyperbolic_range_eV": 0.0, "absorption_of_a_small_sphere_in_water_um2_per_um3": {"400 to 700 nm": 18, "700 to 1350 nm": 5.6}, "mean_interband_ε2_from_800_to_2500_nm": 35}, "ground_state": {"method": "r²SCAN", "program": "dft", "energy_above_hull_meV_per_atom": 81, "magnetic_order": "none"}, "notes_on_the_results": {"notes": ["The mean ε₁ first rises through zero at 1.10 eV, but with an ε₂ of 29 that is too damped to count as a plasmon. The lowest zero that is sharp, or has little loss, is the plasmon at 20.84 eV.", "The mean ε₂ of the transitions between bands is already over 1 at 0.3 eV, the lowest energy that is looked at, so no onset is given. A clear window, in which it stays under 1 just above the plasmon, is looked for only where the plasmon lies under 5 eV.", "At 633 nm, by axis, ε is −1.3 + 14i along a, −1.8 + 21i along b and 0.33 + 20i along c. Depending on the polarisation, it reflects 50% along a, 56% along b and 53% along c, a contrast of 6 points.", "The absorption of a small sphere of it in water has no strong, clear peak between 0.5 and 5 eV, but rises to 47 μm² per μm³ by 5 eV. The sphere's plasmon needs ε₁ near −3.5 and a small ε₂.", "From 0.62 eV to 1.61 eV, ε₁ is negative for one polarisation and positive for another, and that is the widest of several such stretches. But to count as hyperbolic it has to be larger in size than ε₂ in both, and no such range is 0.05 eV wide. Within that stretch it comes nearest at 1.04 eV, where ε is −15 + 25i along a, 12 + 32i along b and −0.68 + 30i along c."]}, "run_times": {"this_property": ["r²SCAN single point with independent-particle optics (20 atoms, 288 k-points, 144-point k-mesh for the optics, 248 bands, k·p interpolation between the k-points): 78 s on 16 vCPUs (Intel Xeon)."]}}